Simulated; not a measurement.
{"material": "amorphous Ga₂O₃", "defect": "O vacancy", "method": "These results are calculated by density functional theory, in the hybrid HSE06 unless a key names another functional. The film is modelled by 6 periodic cells, with no surface, which were chosen from 8 for a low energy and a wide gap. First the learned potential PET-MAD-S 1.6 quenched them from the melt at about 50 K/ps, with springs to keep hot anions from pairing. r²SCAN then aged each by keeping whichever of over 100 local disturbances lowered it, and r²SCAN+rVV10 relaxed it to zero stress. Plain r²SCAN then relaxed its atoms once more. Each site is a random O atom of a cell. The film only relaxes about the defect, and isn't melted or annealed with it. The search can move the defect by a bond or more, and to another place at each charge. Our plane-wave PAW DFT code relaxed each charge at fixed volume and spin, first in r²SCAN (500 eV) from distorted starts and from the neighbouring charges' structures, and then in HSE06 (450 eV) from the best of those, at the k-point (¼, ¼, ¼), with Γ too for the band edges. Spin–orbit coupling and zero-point motion are left out. Charged cells have Kumagai and Oba's correction, and vertical levels that of Gake et al., both in our own code, with the film's dielectric constants from perturbation theory in r²SCAN, at Γ in one to three of its cells.", "known_error": "In our tests, mostly on vacancies, H and main-group guests in oxides and nitrides, a site's thermodynamic level in HSE06 moved by 0.05 eV in VASP at the same structures (root mean square), by 0.2 in a cell four times as large, and by 0.2 with 60% more starts, which moved a mean of six sites by 0.1. Most hardly moved, and a few by 1 eV or more. Those starts moved HSE06's vertical levels by 0.4 eV, and formation energies in both HSE06 and r²SCAN by 0.2, apart from two sites in Si₃N₄. Where we compared them, HSE06's gaps of such cells lay from about 1.5 eV under measured ones (SiO₂ and AlN) to about 1 over (Nb₂O₅), so whether a level near an edge is in a real film's gap isn't settled.", "check_against_measurements": "In HSE06, eleven vertical levels in amorphous oxides were 0.9 eV from measured absorption, photoemission and detrapping energies (root mean square), which misses our bar of 0.6, though an absorption also has the attraction that these leave out. The error in a change was 1.2 eV, against 2.1 for predicting none. HSE06's thermodynamic levels in two silicate glasses failed against redox potentials in melts: under 80% of pairs were in order, and changes were worse than predicting none. A melt compensates each charge and these cells don't, and the errors follow the defect's charge, by about 1 eV for each unit.", "definitions": "A level is the Fermi level at which two relaxed charges are equal in energy, whatever barrier lies between them. A vertical level keeps the atoms of its first charge, and has no attraction between electron and hole. Each method's edges are its own highest filled and lowest empty levels of the same cell with nothing added. They can be tail states, and they and the film's own traps can lie on the miscoordinated atoms that a fast quench leaves. U is the level at which a charge gains an electron less that at which it loses one. It is given only at sites where every carrier is on or beside the defect, so its mean needn't be the difference of the mean levels. A carrier counts as spread if under about half of it lies in a sphere of 15 atoms' volume. So small a cell can't hold a shallow, hydrogen-like state. A state with no unpaired electron is spin-restricted. Each method has its own state of each charge, which is the lowest that it found, except that one with a spread carrier has to be 0.7 eV lower to count, and one with a carrier trapped elsewhere 0.5 eV. Charges that weren't tried can be lower, as the film itself can trap further carriers. A bond is any contact within 0.45 Å of the covalent radii's sum that no third atom bridges at over 80°. Formation energies have the Fermi level at the method's own valence edge, and exchange atoms with O₂ molecules. They leave out what the glass itself gained, where undoing the defect shows a gain. That as first relaxed is of the vacancy where it was made, with no search. An atom's spin or share is that in its Voronoi cell.", "charges_tried": ["+2", "+1", "0", "−1", "−2"], "site": "6 of 6", "place_angstrom": [2.82, 10.2, 4.4], "bonds_of_the_O_that_was_there_in_r2scan": "Ga at 1.84, Ga at 1.88, Ga at 1.93 Å", "the_host_cells_atoms_by_number_of_bonds_in_r2scan": {"Ga": {"4": 22, "5": 18, "6": 2}, "O": {"2": 3, "3": 56, "4": 4}}, "structure_before_relaxing_made_from_the_r2scan_host": {"lattice_angstrom": [[10.767, -0.296, 0.068], [-0.297, 10.896, -0.041], [0.068, -0.041, 10.843]], "positions_angstrom": {"Ga1": [1.14, 9.29, 4.59], "Ga2": [8.13, 7.17, 9.25], "Ga3": [4.79, 4.86, 0.23], "Ga4": [2.76, 0.01, 2.78], "Ga5": [1.93, 0.48, 8.75], "Ga6": [10.46, 2.01, 8.88], "Ga7": [9.62, 10.47, 2.36], "Ga8": [2.63, 6.65, 9.75], "Ga9": [4.43, 1.13, 6.6], "Ga10": [5.37, 4.27, 3.19], "Ga11": [-0.05, 8.77, 7.74], "Ga12": [5.37, 4.88, 6.39], "Ga13": [1.69, 6.55, 6.71], "Ga14": [8.33, 4.07, 7.97], "Ga15": [5.57, 1.28, 2.25], "Ga16": [6.08, 7.31, 3.98], "Ga17": [6.95, 11.04, 4.67], "Ga18": [4.02, 10.32, 0.0], "Ga19": [9.45, 6.31, 5.85], "Ga20": [8.25, 4.19, 0.0], "Ga21": [6.28, 8.05, 6.69], "Ga22": [5.65, 3.15, 8.64], "Ga23": [2.65, 7.14, 3.75], "Ga24": [8.39, 2.48, 2.87], "Ga25": [3.41, 2.12, 11.18], "Ga26": [9.33, 2.96, 5.45], "Ga27": [10.01, 5.32, 2.82], "Ga28": [4.48, 9.49, 4.92], "Ga29": [5.53, 7.92, 10.11], "Ga30": [7.33, 6.42, 1.52], "Ga31": [8.85, 9.33, 5.57], "Ga32": [0.51, 1.8, 3.92], "Ga33": [7.67, 0.89, 7.79], "Ga34": [1.18, 8.7, 1.13], "Ga35": [2.63, 3.78, 7.97], "Ga36": [0.85, 4.3, 10.81], "Ga37": [6.8, 9.46, 1.71], "Ga38": [7.45, 1.35, 10.71], "Ga39": [3.2, 9.1, 7.88], "Ga40": [9.34, 10.01, 10.29], "Ga41": [2.76, 3.79, 5.13], "Ga42": [2.18, 4.18, 2.38], "O43": [0.66, 10.89, 3.37], "O44": [6.39, 8.95, 4.95], "O45": [4.17, 9.08, 9.45], "O46": [4.62, 4.16, 4.86], "O47": [1.85, 3.05, 0.83], "O48": [8.11, 0.2, 9.44], "O49": [8.92, 5.49, 1.32], "O50": [6.5, -0.11, 2.95], "O51": [2.04, 2.83, 3.69], "O52": [9.03, 2.27, 7.66], "O53": [2.38, 5.37, 3.85], "O54": [0.07, 2.28, 5.57], "O55": [6.5, 7.65, 8.47], "O56": [3.31, 2.58, 6.48], "O57": [-0.04, 7.01, 7.15], "O58": [5.67, 0.92, 0.41], "O59": [4.03, 4.42, 1.88], "O60": [1.33, 8.23, 2.96], "O61": [5.92, 6.48, 5.75], "O62": [3.74, 1.43, 2.11], "O63": [6.7, 3.9, 7.17], "O64": [8.67, 10.06, 3.92], "O65": [8.17, 10.5, 0.97], "O66": [7.73, 10.59, 6.42], "O67": [5.39, 0.42, 5.21], "O68": [0.04, 0.58, 9.38], "O69": [8.01, 1.86, 4.66], "O70": [8.22, 2.55, 1.02], "O71": [10.43, 9.47, 0.98], "O72": [10.1, 3.4, 10.07], "O73": [6.35, 2.79, 2.83], "O74": [1.39, 9.46, 8.58], "O75": [2.65, 9.86, 1.26], "O76": [4.5, 3.23, 10.19], "O77": [6.45, 5.7, 3.11], "O78": [9.35, 8.56, 9.07], "O79": [8.32, 7.74, 6.36], "O80": [4.35, 6.46, 10.46], "O81": [1.32, 7.36, -0.02], "O82": [1.92, 4.76, 6.51], "O83": [9.19, 4.58, 6.39], "O84": [7.26, 7.95, 2.61], "O85": [0.71, 5.12, 1.68], "O86": [3.22, 0.03, 7.41], "O87": [4.56, 8.86, 6.66], "O88": [4.4, 4.49, 7.96], "O89": [2.01, 4.9, 9.48], "O90": [1.53, 2.37, 8.52], "O91": [10.02, 1.42, 2.63], "O92": [5.3, 9.14, 0.75], "O93": [4.32, 7.93, 3.7], "O94": [5.84, 1.42, 7.87], "O95": [7.25, 7.6, 0.01], "O96": [9.37, 3.82, 3.69], "O97": [3.19, 0.66, 10.14], "O98": [7.31, 2.98, 9.57], "O99": [10.65, 9.31, 6.05], "O100": [2.78, 7.21, 8.01], "O101": [6.56, 5.01, 0.49], "O102": [8.53, 5.39, 9.23], "O103": [2.04, 7.79, 5.41], "O104": [9.96, 6.56, 4.15]}}, "gap_in_hse06_ev": 3.7, "gap_in_r2scan_ev": 2.48, "levels": [{"charges": "+2/+1", "above_valence_edge_in_hse06_ev": 2.63, "below_conduction_edge_in_hse06_ev": 1.06, "above_valence_edge_in_r2scan_ev": 1.68}, {"charges": "+1/0", "above_valence_edge_in_hse06_ev": 1.99, "below_conduction_edge_in_hse06_ev": 1.71, "above_valence_edge_in_r2scan_ev": 1.12}, {"charges": "0/−1", "above_valence_edge_in_hse06_ev": 5.04, "below_conduction_edge_in_hse06_ev": -1.34, "above_valence_edge_in_r2scan_ev": 4.02, "notes_on_hse06": ["Here it lies above the conduction edge, so charge −1 is at best metastable."]}, {"charges": "−1/−2", "above_valence_edge_in_hse06_ev": 3.31, "below_conduction_edge_in_hse06_ev": 0.39, "above_valence_edge_in_r2scan_ev": 2.41, "notes_on_hse06": ["Here neither charge is the lowest anywhere in the gap."]}, {"charges": "+2/0", "above_valence_edge_in_hse06_ev": 2.31, "below_conduction_edge_in_hse06_ev": 1.39, "above_valence_edge_in_r2scan_ev": 1.4}, {"charges": "0/−2", "above_valence_edge_in_hse06_ev": 4.17, "below_conduction_edge_in_hse06_ev": -0.48, "above_valence_edge_in_r2scan_ev": 3.22, "notes_on_hse06": ["Here it lies above the conduction edge, so charge −2 is at best metastable."]}], "vertical_levels": [{"from_charge": "+1", "to_charge": "+2", "above_valence_edge_in_hse06_ev": 0.77, "below_conduction_edge_in_hse06_ev": 2.93}, {"from_charge": "+1", "to_charge": "0", "above_valence_edge_in_hse06_ev": 3.51, "below_conduction_edge_in_hse06_ev": 0.19}, {"from_charge": "0", "to_charge": "+1", "above_valence_edge_in_hse06_ev": 0.3, "below_conduction_edge_in_hse06_ev": 3.4}, {"from_charge": "−1", "to_charge": "0", "above_valence_edge_in_hse06_ev": 2.27, "below_conduction_edge_in_hse06_ev": 1.43}], "u_by_charge_in_hse06_ev": {"+1": -0.64, "0": 3.05, "−1": -1.73}, "neutral_formation_energy_as_first_relaxed_in_hse06_ev": 3.52, "neutral_formation_energy_as_first_relaxed_in_r2scan_ev": 3.62, "states_in_hse06": [{"charge": "+2", "unpaired_electrons": 0, "lowest_of_the_charges_tried_at_fermi_levels": "below 2.31 eV", "formation_energy_in_hse06_ev": -1.67, "formation_energy_in_r2scan_ev": 0.32, "correction_included_in_hse06_ev": 0.48, "O_atoms_that_moved_over_1.2_angstrom_and_may_have_moved_the_defect": 1, "unpaired_electrons_tried_in_either_method": [0], "starts": {"HSE06": 1, "r²SCAN": 8}, "largest_force_ev_per_angstrom": 0.022, "relaxed_positions_of_atoms_that_moved_over_0.15_angstrom": {"Ga1": [0.54, 8.79, 4.49], "Ga4": [3.02, 0.15, 3.13], "Ga9": [4.15, 1.11, 6.46], "Ga12": [5.3, 4.76, 6.35], "Ga17": [7.53, 11.23, 4.44], "Ga18": [4.02, 10.3, 0.16], "Ga21": [6.13, 7.84, 6.81], "Ga24": [8.54, 2.66, 2.77], "Ga26": [9.51, 3.09, 5.37], "Ga27": [10.16, 5.5, 2.79], "Ga28": [4.65, 9.38, 4.98], "Ga31": [8.49, 9.11, 5.59], "Ga32": [0.63, 1.65, 4.05], "Ga34": [1.32, 8.86, 1.15], "O43": [1.04, 10.79, 3.79], "O44": [6.48, 8.79, 5.07], "O46": [4.62, 3.98, 4.82], "O50": [6.59, -0.07, 3.13], "O56": [3.08, 2.55, 6.37], "O61": [5.59, 6.44, 5.76], "O62": [3.85, 1.53, 2.2], "O64": [8.82, 9.95, 3.89], "O66": [7.68, 10.71, 6.24], "O67": [4.18, 0.13, 4.72], "O69": [8.12, 2.09, 4.58], "O73": [6.49, 2.83, 2.75], "O75": [2.8, 9.93, 1.6], "O79": [8.16, 7.5, 6.46], "O81": [1.48, 7.57, -0.03], "O85": [0.79, 5.24, 1.62], "O86": [3.21, 0.07, 7.57], "O87": [4.62, 9.0, 6.76], "O88": [4.32, 4.32, 7.89], "O91": [10.09, 1.34, 2.77], "O94": [5.77, 1.43, 7.51], "O96": [9.56, 3.96, 3.64], "O97": [3.09, 0.59, 10.32], "O99": [10.33, 9.11, 6.03], "O104": [10.1, 6.74, 4.26]}}, {"charge": "+1", "unpaired_electrons": 1, "carriers": "on or beside the defect", "formation_energy_in_hse06_ev": 0.97, "formation_energy_in_r2scan_ev": 2.0, "correction_included_in_hse06_ev": 0.08, "atoms_with_most_spin": [{"atom": "Ga4", "spin": 0.35, "from_where_the_vacancy_was_made_angstrom": 1.6, "bonds": "O at 1.83, O at 1.83, O at 1.91 Å"}, {"atom": "Ga28", "spin": 0.18, "from_where_the_vacancy_was_made_angstrom": 1.9, "bonds": "O at 1.84, O at 1.91, O at 1.93, O at 2.00 Å"}], "unpaired_electrons_tried_in_either_method": [1], "starts": {"HSE06": 1, "r²SCAN": 19}, "largest_force_ev_per_angstrom": 0.024, "relaxed_positions_of_atoms_that_moved_over_0.15_angstrom": {"Ga1": [0.31, 8.87, 4.33], "Ga4": [3.01, -0.21, 2.89], "Ga7": [9.6, 10.35, 2.25], "Ga17": [6.71, 11.46, 4.77], "Ga21": [6.15, 7.94, 6.73], "Ga24": [8.54, 2.46, 2.84], "Ga26": [9.5, 3.02, 5.4], "Ga31": [8.51, 9.22, 5.47], "Ga32": [0.7, 1.6, 4.04], "O43": [1.12, 10.78, 3.74], "O50": [6.68, -0.03, 3.03], "O60": [1.26, 8.17, 2.79], "O61": [5.64, 6.47, 5.74], "O64": [9.36, 9.32, 3.77], "O66": [7.64, 10.74, 6.24], "O67": [5.18, 0.5, 5.15], "O69": [8.06, 2.03, 4.66], "O79": [8.14, 7.58, 6.35], "O81": [1.32, 7.38, -0.17], "O91": [10.06, 1.18, 2.85], "O96": [9.55, 3.81, 3.63], "O99": [10.31, 9.19, 6.09], "O103": [1.82, 7.93, 5.29], "O104": [10.11, 6.6, 4.24]}}, {"charge": "0", "unpaired_electrons": 0, "carriers": "on or beside the defect", "lowest_of_the_charges_tried_at_fermi_levels": "above 2.31 eV", "formation_energy_in_hse06_ev": 2.96, "formation_energy_in_r2scan_ev": 3.12, "shortest_new_or_shortened_unbridged_contacts_between_the_films_cations": ["Ga4–Ga28 at 2.46 Å"], "other_minima": [{"uncorrected_energy_over_this_in_hse06_ev": 0.56, "unpaired_electrons": 0}], "unpaired_electrons_tried_in_either_method": [0, 2], "starts": {"HSE06": 2, "r²SCAN": 31}, "largest_force_ev_per_angstrom": 0.026, "relaxed_positions_of_atoms_that_moved_over_0.15_angstrom": {"Ga1": [0.18, 8.57, 4.31], "Ga2": [8.02, 7.19, 9.04], "Ga4": [2.92, -0.26, 2.93], "Ga7": [9.77, 10.31, 2.36], "Ga17": [6.71, 11.27, 4.84], "Ga19": [9.49, 6.2, 6.06], "Ga21": [5.92, 8.03, 6.66], "Ga28": [3.98, 9.67, 4.7], "Ga31": [8.51, 9.06, 5.57], "Ga32": [0.62, 1.67, 3.94], "Ga34": [1.22, 8.66, 0.97], "O43": [0.85, 10.89, 3.3], "O44": [6.66, 8.78, 5.06], "O50": [6.63, -0.06, 3.06], "O55": [6.34, 7.76, 8.41], "O57": [0.06, 6.93, 7.26], "O60": [1.24, 8.09, 2.78], "O61": [5.6, 6.48, 5.75], "O64": [9.34, 9.19, 3.79], "O67": [5.2, 0.49, 5.2], "O79": [8.27, 7.42, 6.63], "O81": [1.34, 7.3, -0.16], "O83": [9.26, 4.45, 6.43], "O87": [4.34, 9.01, 6.42], "O91": [9.91, 1.21, 2.85], "O99": [10.34, 9.07, 6.08], "O100": [2.88, 7.25, 7.9], "O103": [1.82, 7.86, 5.25], "O104": [10.08, 6.48, 4.31]}}, {"charge": "−1", "unpaired_electrons": 1, "carriers": "on or beside the defect", "formation_energy_in_hse06_ev": 7.99, "formation_energy_in_r2scan_ev": 7.14, "correction_included_in_hse06_ev": 0.24, "shortest_new_or_shortened_unbridged_contacts_between_the_films_cations": ["Ga4–Ga28 at 2.56 Å"], "atoms_with_most_spin": [{"atom": "Ga1", "spin": 0.45, "from_where_the_vacancy_was_made_angstrom": 3.0, "bonds": "O at 1.90, O at 1.93, O at 2.01 Å"}, {"atom": "O99", "spin": 0.11, "from_where_the_vacancy_was_made_angstrom": 3.6, "bonds": "Ga at 1.79, Ga at 1.81 Å"}], "other_minima": [{"uncorrected_energy_over_this_in_hse06_ev": -0.52, "unpaired_electrons": 1, "carriers": "some spread over the cell"}], "unpaired_electrons_tried_in_either_method": [1], "starts": {"HSE06": 2, "r²SCAN": 31}, "largest_force_ev_per_angstrom": 0.02, "relaxed_positions_of_atoms_that_moved_over_0.15_angstrom": {"Ga1": [0.37, 8.47, 4.25], "Ga4": [2.99, -0.34, 3.0], "Ga21": [6.15, 8.16, 6.62], "Ga28": [4.32, 9.6, 4.69], "Ga31": [8.92, 9.41, 5.69], "Ga32": [0.67, 1.66, 3.94], "Ga34": [1.22, 8.67, 0.97], "O43": [0.85, 10.83, 3.37], "O44": [6.25, 9.0, 4.87], "O60": [1.35, 7.95, 2.71], "O81": [1.29, 7.33, -0.18], "O87": [4.4, 8.93, 6.49], "O93": [4.32, 7.81, 3.58], "O99": [10.55, 9.53, 6.43], "O103": [1.86, 7.74, 5.23], "O104": [10.07, 6.47, 4.2]}}, {"charge": "−2", "unpaired_electrons": 0, "carriers": "on or beside the defect", "formation_energy_in_hse06_ev": 11.3, "formation_energy_in_r2scan_ev": 9.55, "correction_included_in_hse06_ev": 0.78, "shortest_new_or_shortened_unbridged_contacts_between_the_films_cations": ["Ga1–Ga31 at 2.38 Å", "Ga4–Ga28 at 2.56 Å"], "unpaired_electrons_tried_in_either_method": [0], "starts": {"HSE06": 1, "r²SCAN": 31}, "largest_force_ev_per_angstrom": 0.034, "relaxed_positions_of_atoms_that_moved_over_0.15_angstrom": {"Ga1": [0.34, 8.28, 4.22], "Ga4": [2.95, -0.33, 3.01], "Ga11": [-0.13, 8.94, 7.89], "Ga12": [5.35, 5.09, 6.45], "Ga21": [6.37, 8.46, 6.61], "Ga23": [2.73, 7.05, 3.65], "Ga25": [3.53, 2.04, 11.23], "Ga27": [10.02, 5.13, 2.77], "Ga28": [4.3, 9.63, 4.69], "Ga31": [9.43, 9.24, 5.41], "Ga32": [0.66, 1.75, 3.92], "Ga34": [1.23, 8.66, 0.98], "O43": [0.84, 10.94, 3.31], "O44": [6.19, 9.08, 4.73], "O46": [4.61, 4.34, 4.9], "O50": [6.65, 0.02, 2.91], "O54": [0.16, 2.41, 5.5], "O55": [6.56, 7.82, 8.4], "O57": [-0.07, 7.19, 7.11], "O60": [1.36, 7.91, 2.69], "O61": [5.9, 6.7, 5.83], "O63": [6.66, 4.06, 7.23], "O66": [7.24, 10.36, 6.58], "O67": [5.3, 0.57, 5.11], "O68": [0.06, 0.59, 9.57], "O78": [9.39, 8.47, 9.33], "O79": [8.31, 7.79, 6.09], "O81": [1.32, 7.32, -0.16], "O85": [0.69, 4.96, 1.63], "O87": [4.46, 9.0, 6.48], "O93": [4.34, 7.77, 3.51], "O95": [7.15, 7.49, 0.01], "O96": [9.21, 3.79, 3.71], "O99": [10.15, 9.99, 6.88], "O103": [1.92, 7.71, 5.21], "O104": [10.15, 6.26, 4.22]}}]}